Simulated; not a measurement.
{"formula": "BaSnO2", "space_group": "P2_1/c", "property": "surface energy and band edges", "of": {"face": "(0 0 1)", "termination": "O, with Ba2Sn2O2 at 0.78 Å beneath it as cut"}, "method": {"name": "r²SCAN on a slab, with HSE06 for the band edges that are marked so", "program": "dft", "known_error": "In our tests on ten faces, ionisation energies were on average 0.4 eV off in HSE06 and 0.8 in r²SCAN, and up to 1.1 and 1.7 too low (MgO), and seven faces' affinities 0.3 and 0.4 eV off on average, and up to 0.9 and 1.2; the surface energy is untested."}, "notes": ["The band edges are the crystal's own, and leave out the face's states in the gap.", "The cut breaks 6.9 Ba–O (2.72 to 2.86 Å) and 3.4 Sn–O (2.08 Å) bonds per nm², for the two new faces together.", "The slab is bare and stoichiometric. A learned potential (PET-OMat) chose its cut and starting positions, from which r²SCAN relaxed it, with its middle held. A reconstruction may have been missed.", "The values leave out spin–orbit coupling.", "The remaining notes are on the crystal's structure and ground state.", "The gap in r²SCAN is typically 20 to 30% too narrow, by our tests."], "values": {"surface_energy_J_per_m2": 0.59, "ionisation_energy_eV": 3.37, "electron_affinity_eV": 1.56, "ionisation_energy_hse06_eV": 3.57, "electron_affinity_hse06_eV": 1.35, "gap_at_face_eV": 1.36, "empty_surface_states_below_conduction_bottom_eV": 0.44, "tensile_surface_stress_averaged_over_directions_N_per_m": 0.8, "outer_atoms_move_out_from_slab_middle_A": {"O": -0.27}}, "structure": {"cell": {"a": 5.268, "b": 11.015, "c": 5.464, "beta": 92.37}, "sites": [["Ba", "4e", 0.0149, 0.1263, 0.2418], ["Sn", "4e", 0.4893, 0.6285, 0.7556], ["O", "4e", 0.1221, 0.1288, 0.7329], ["O", "4e", 0.448, 0.6979, 0.1063]], "relaxed_in": "r²SCAN", "starting_structure": "a calculated one from the Open Quantum Materials Database", "slab": {"atoms": 48, "thickness_A": 16.4, "surface_cell": {"a": 5.27, "b": 11.01, "gamma": 90.0}}}, "ground_state": {"method": "r²SCAN", "program": "dft", "energy_above_hull_meV_per_atom": 89, "magnetic_order": "none"}, "run_times": {"this_property": ["The learned potential PET-OMat, first guess at the structure, which DFT may not use (16 atoms): 9 s on 4 vCPUs (Intel Xeon).", "The learned potential PET-OMat, screening and relaxations of candidate slabs, 3 runs (at most 128 atoms): from 83 s (1 face) to 6.6 min (13 faces) on 16 vCPUs (AMD EPYC), summing to 9.6 min.", "r²SCAN relaxation in a fixed cell (16 atoms, 12 k-points, cell with vacuum, 5 steps): 7 s on 16 vCPUs (AMD EPYC).", "r²SCAN single point, 2 runs (16 atoms): 10 s (48 k-points) and 30 s (16 k-points, cell with vacuum) on 4 vCPUs.", "r²SCAN relaxation in a fixed cell, 7 runs (cell with vacuum): from 17 s (32 atoms, 12 k-points, 5 steps) to 43 s (48 atoms, 8 k-points, 9 steps) on 16 vCPUs (AMD EPYC), summing to 3.7 min.", "r²SCAN single point, 6 runs (cell with vacuum): from 12 s (32 atoms, 6 k-points) to 28 s (48 atoms, 8 k-points) on 16 vCPUs (AMD EPYC), summing to 2.0 min.", "r²SCAN single point, 7 runs: from 12 s (16 atoms, 9 k-points, cell with vacuum) to 68 s (32 atoms, 8 k-points, cell with vacuum) on 4 vCPUs (AMD EPYC), summing to 4.1 min.", "r²SCAN single point with band energies, 4 runs (cell with vacuum): from 38 s (32 atoms, 16 k-points, bands at 38 k-points) to 51 s (48 atoms, 8 k-points, bands at 18 k-points) on 16 vCPUs (AMD EPYC), summing to 3.0 min.", "r²SCAN single point with band energies, 2 runs (16 atoms, bands at 1 k-point): 12 s (30 k-points) and 12 s (24 k-points) on 4 vCPUs (AMD EPYC).", "HSE06 single point with band energies (16 atoms, 30 k-points, bands at 3 k-points): 25 s on 16 vCPUs (AMD EPYC).", "HSE06 single point, 4 runs (cell with vacuum): from 15 s (16 atoms, 9 k-points) to 71 s (32 atoms, 6 k-points) on 16 vCPUs (AMD EPYC), summing to 3.5 min.", "Together these used 6.3 vCPU-hours.", "These runs were for 4 cuts of its faces together."]}}